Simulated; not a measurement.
{"formula": "Ca3YSb2", "space_group": "Immm", "property": "plasma frequency and Fermi velocity", "method": {"name": "r²SCAN+rVV10", "program": "The DFT code and BoltzTraP2 26.3.1", "known_error": "In our tests on 28 metals, its plasma frequencies missed the measured ones by 13% in the median and were mostly too high, most of all in the magnets Fe and FeSn, at 1.7 and 2.6 times the measured."}, "notes": ["BoltzTraP2 interpolated the bands from 484 irreducible k-points. The sums over the Fermi surface are at 300 K, without spin–orbit coupling. The plasma frequency is Drude's, unscreened. All electrons are taken to have one mean free path λ, which isn't calculated. Correlations that make electrons heavier are left out."], "structure": {"cell": {"a": 4.646, "b": 4.787, "c": 16.554}, "sites": [["Ca", "2a", 0, 0, 0], ["Ca", "4j", 0.5, 0, 0.1747], ["Y", "2c", 0.5, 0.5, 0], ["Sb", "4j", 0.5, 0, 0.3663]], "relaxed_in": "r²SCAN+rVV10", "starting_structure": "a calculated one from the Alexandria database"}, "values": {"plasma_frequency_eV": 2.27, "rms_fermi_velocity_1e5_m_per_s": 3.77, "resistivity_times_mean_free_path_1e-16_ohm_m2": 37.8, "lowest_plasma_frequency_eV": 0.8, "highest_plasma_frequency_eV": 2.97, "resistivity_times_mean_free_path_along_best_axis_1e-16_ohm_m2": 23.6, "resistivity_times_mean_free_path_along_worst_axis_1e-16_ohm_m2": 237}, "ground_state": {"method": "r²SCAN+rVV10", "program": "dft", "energy_above_hull_meV_per_atom": 53, "magnetic_order": "none"}, "notes_on_the_results": {"notes": ["The plasma frequency is 2.97 eV along b, 2.45 along a and 0.80 along c, with a root mean square of 2.27. On their own k-mesh, these sums have 0.43 states per eV and atom at the Fermi level.", "The resistivity times λ is 23.6 × 10⁻¹⁶ Ω m² along b, 30.5 along a and 237 along c, with a harmonic mean of 37.8."]}, "run_times": {"this_property": ["r²SCAN+rVV10 single point with band energies (6 atoms, 243 k-points, bands at 73 k-points): 20 s on 4 vCPUs (AMD EPYC).", "r²SCAN+rVV10 single point with band energies, 4 runs (6 atoms, 243 k-points): from 8 s (bands at 484 k-points) to 12 s (bands at 320 k-points) on 16 vCPUs (AMD EPYC), summing to 38 s.", "BoltzTraP2, band interpolation and Boltzmann transport, 3 runs (6 atoms, 3 bands): from 2 s (73 irreducible k-points) to 4 s (484 irreducible k-points) on 4 vCPUs (AMD EPYC), summing to 9 s.", "Together these used 12 vCPU-minutes."]}}